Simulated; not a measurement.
{"formula": "MoCr4Ir", "space_group": "F-43m", "property": "optical response and colour of a metal", "method": {"name": "r²SCAN", "program": "dft", "known_error": "In our tests on 21 metals, its reflectance near 633 nm missed the measured one by 4 percentage points in the median, but by 19 to 28 in copper, TiN and AuAl₂, and in an earlier test by 38 in VN."}, "notes": ["The spectrum is that of independent particles, without local fields or spin–orbit coupling. The free electrons' damping isn't calculated, but taken as 0.1 eV. The transitions between bands are smeared by 0.1 eV, and their lifetimes, which would smooth peaks and dips, are left out.", "A reflectance is a flat surface's at normal incidence, and the colour is that of its mirror reflection in daylight. They and ε are means over polarisations. The film is free-standing and has that mean ε, and the sunlight is AM1.5G. The sphere is far smaller than the wavelength, and a value for a range is a mean over photon energy.", "These are the figures of the magnetic order that is given, and can change much with that order. The plasma energy and colour can be far off if the moments are false. Its magnetic order, with its orbitals, has less symmetry than the structure, and so adds to any difference between polarisations. Domains, or warmth, would average that part out.", "The lowest plasmon is taken as the first energy at which ε₁ rises through zero with an ε₂ under 2, or under 5 if that zero is sharp. The strongest peak of energy loss can lie far higher. Over 8 eV ε₁ often grazes zero, so the plasmon can be many eV wide, and another zero could have counted. Its energy hasn't been tested against measurement.", "The remaining notes are on the crystal's structure and ground state.", "r²SCAN puts the magnetic metals Cr, Fe and Co too low in energy beside many of their compounds, so one that has been made can seem unstable, most of all where that element is among its competing phases."], "caution": "The crystal's structure or ground state is in some doubt; see the notes after the results.", "values": {"unscreened_plasma_energy_of_free_electrons_eV": 3.54, "least_unscreened_plasma_energy_over_polarisations_eV": 3.36, "lowest_plasmon_eV": 12.46, "interband_onset_eV": null, "reflectance_percent": {"450 nm": 61, "550 nm": 68, "633 nm": 69, "650 nm": 69}, "permittivity_at_633_nm": {"ε1": -6.1, "ε2": 49}, "interband_ε2": {"0.5 eV": 125, "0.75 eV": 87, "1 eV": 59, "1.25 eV": 55, "1.5 eV": 53, "2 eV": 47, "3 eV": 22, "5 eV": 14}, "plasmonic_quality_−ε1/ε2_at_633_nm": 0.13, "colour_CIELAB": {"L*": 86, "a*": -1, "b*": 6, "C*": 6}, "sunlight_absorbed_by_an_opaque_piece_percent": 33, "daylight_through_a_10_nm_film_percent": 10, "absorption_of_a_small_sphere_in_water_um2_per_um3": {"400 to 700 nm": 8.9, "700 to 1350 nm": 2.5}, "mean_interband_ε2_from_800_to_2500_nm": 71}, "structure": {"cell": {"a": 6.696}, "sites": [["Mo", "4a", 0, 0, 0], ["Cr", "16e", 0.6265, 0.6265, 0.6265], ["Ir", "4c", 0.25, 0.25, 0.25]], "relaxed_in": "r²SCAN", "starting_structure": "a calculated one from the Alexandria database"}, "ground_state": {"method": "r²SCAN", "program": "dft", "energy_above_hull_meV_per_atom": 268, "magnetic_order": "antiferromagnetic", "kind_of_order_is_decided_in_this_method": false}, "notes_on_the_results": {"notes": ["The free electrons' plasma energy is 3.54 eV (3.6 at 45° from c, 3.6 at 45° from b and 3.4 along a). The mean ε₁ first rises through zero at 0.36 eV, but with an ε₂ of 137 that is too damped to count as a plasmon. The lowest zero that is sharp, or has little loss, is the plasmon at 12.46 eV.", "The mean ε₂ of the transitions between bands is already over 1 at 0.3 eV, the lowest energy that is looked at, so no onset is given. A clear window, in which it stays under 1 just above the plasmon, is looked for only where the plasmon lies under 5 eV.", "The absorption of a small sphere of it in water has no strong, clear peak between 0.5 and 5 eV, but rises to 27 μm² per μm³ by 5 eV. The sphere's plasmon needs ε₁ near −3.5 and a small ε₂.", "From 3.23 eV to 3.48 eV, ε₁ is negative for one polarisation and positive for another, and that is the widest of several such stretches. But to count as hyperbolic it has to be larger in size than ε₂ in both, and no such range is 0.05 eV wide. Within that stretch it comes nearest at 3.34 eV, where ε is −1.0 + 22i along a and 1.0 + 23i at 45° from b.", "The remaining notes are on the crystal's structure and ground state.", "The magnetic order is undecided, since the lowest states are too close to rank with confidence. DFT often gives a metal weak moments that the real one lacks, so this one's may not be real.", "In its magnetic order, a distortion strains the crystal by up to 0.5%, which is averaged out in the structure that is given."]}, "run_times": {"this_property": ["r²SCAN single point with independent-particle optics (6 atoms, 11×11×11 k-mesh, 100 bands, k·p interpolation between the k-points, spin-polarised): 3.2 min on 16 vCPUs (Intel Xeon)."]}}